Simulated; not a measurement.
{"formula": "Sr2CaBN3", "space_group": "P4/mmm", "property": "point defect", "of": {"defect": "N vacancy", "site": ["N", "1a", 0, 0, 0]}, "method": {"name": "DD-RSH-CAM supercell at one k-point, with the atoms held where r²SCAN left them after a search in PBEsol, and corrected for its size", "program": "VASP 6.6.1, with our DFT code for the band gap and the permittivities, and pydefect 0.10.1 for the correction", "known_error": "Seven anion vacancies' levels were 0.2 eV from measured ones on average."}, "notes": ["A shallow level's depth isn't the hybrid's own, since the model takes its mass and permittivity from the study in r²SCAN.", "The remaining notes are on the crystal's structure and ground state.", "The gap in r²SCAN is typically 20 to 30% too narrow, by our tests."], "caution": "Some of these results are doubtful; see the notes after them.", "structure": {"cell": {"a": 3.716, "c": 8.379}, "sites": [["Sr", "2g", 0, 0, 0.2849], ["Ca", "1c", 0.5, 0.5, 0], ["B", "1d", 0.5, 0.5, 0.5], ["N", "1a", 0, 0, 0], ["N", "2h", 0.5, 0.5, 0.3392]], "relaxed_in": "r²SCAN", "starting_structure": "a calculated one, made by putting other elements into a structure from the Materials Project or the Crystallography Open Database and relaxing it with the learned potential PET-OMat"}, "values": {"host_band_gap_eV": 2.18, "stable_charges": [3, 2, 1, 0], "further_charges_may_be_stable": true, "transition_levels": [{"charges": "+3/+2", "above_valence_band_eV": 0.71, "below_conduction_band_eV": 1.47}, {"charges": "+2/+1", "above_valence_band_eV": 1.54, "below_conduction_band_eV": 0.64}, {"charges": "+1/0", "above_valence_band_eV": 2.18, "below_conduction_band_eV": 0.0, "kind": "shallow donor"}]}, "ground_state": {"method": "r²SCAN", "program": "our DFT code", "energy_above_hull_meV_per_atom": 18, "magnetic_order": "none"}, "notes_on_the_results": {"notes": ["Charges from +3 to +1 were calculated, in a supercell of 56 atoms whose images lie 10.5 Å apart. There, at one mean-value k-point, away from Γ, VASP relaxed seven defect structures with PBEsol, and then, with r²SCAN, the best at each charge that the defect held. A relaxation stops, often at its first step in the second functional, once it is predicted to gain under 4 meV more in the first or 8 meV in the second, and that gain is counted. One that runs out of steps may have up to 50 meV left. The size correction (after Kumagai and Oba) uses a static permittivity of 24 to 124 by axis. Of two sites it is on the one that is lowest at a charge of +3, by 2.88 eV in PBEsol. Its other charges were started only there, and on another site its levels may differ.", "VASP then ran DD-RSH-CAM on three of the defect's structures and on the perfect cell, with the atoms held. Those are the states that were stable in r²SCAN or might become so, and the hybrid hasn't tested any other charge. The valence-band top is the perfect cell's highest level, moved by r²SCAN's step from its k-point to the true top, and the gap of 2.2 eV is DD-RSH-CAM's by our DFT code. DD-RSH-CAM's share of exact exchange falls from 100% at short range to 20% at long range, which is the inverse of the crystal's electronic permittivity, and is half way between at 0.4 Å.", "As the Fermi level rises through the gap, the defect's charge goes from +3 to +2, then +1, then 0. (+3/+2) lies 0.71 eV above the valence-band top and 1.47 eV below the conduction-band bottom. (+2/+1) lies 1.54 eV above the valence-band top and 0.64 eV below the conduction-band bottom. (+1/0) is shallow: no supercell had that charge, and a hydrogen-like model with a calculated band mass of 0.34 free-electron masses binds it by under 0.01 eV. No negative state was found to be stable in the gap.", "Counting from the valence-band top, the study from r²SCAN's energies, in HSE06's gap of 1.7 eV, has (+3/+2) at 0.36 eV; (+2/+1) at 1.32 eV; (+1/0) shallow, under 0.01 eV from the conduction-band bottom by a hydrogen-like model. That puts (+3/+2) 1.34 eV and (+2/+1) 0.38 eV below HSE06's conduction-band bottom.", "At a charge of +3, its 2 nearest Sr (at first 2.39 Å away) move about 0.05 Å inwards, and its 4 nearest Ca (at first 2.63 Å away) move about 0.3 Å outwards. At a charge of +2, with one unpaired electron and 68% of the atoms' spin on two Sr and four N, its 2 nearest Sr (at first 2.39 Å away) move about 0.1 Å inwards, and its 4 nearest Ca (at first 2.63 Å away) move about 0.25 Å outwards. At a charge of +1, its 2 nearest Sr (at first 2.39 Å away) move about 0.05 Å inwards, and its 4 nearest Ca (at first 2.63 Å away) move about 0.2 Å outwards.", "No run was made at a charge of 0, so a deeper state there isn't ruled out. No run was made at a negative charge, since the search stops where PBEsol shows no level of the defect's own for more electrons, so such a state isn't ruled out. No search was made for a distortion that traps its electron on the host's atoms, and one so light is taken to stay free."]}, "run_times": {"this_property": ["Our DFT code, r²SCAN DFPT permittivity and Born charges with their ground state (7 atoms, 196 k-points, further k-points of its own for the field's response): 12 s on 16 vCPUs (AMD EPYC).", "Our DFT code, RPA@r²SCAN dielectric matrix at one q-point with its ground state (7 atoms, 9 k-points, 1,038 empty bands, 150 eV screening cutoff): 21 s on 16 vCPUs (Intel Xeon).", "Our DFT code, DD-RSH-CAM single point (7 atoms, 128 k-points): 37 s on 16 vCPUs (Intel Xeon).", "Our DFT code, DD-RSH-CAM's screened stand-in single point with band energies (7 atoms, 128 k-points, bands at 1 k-point): 47 s on 16 vCPUs (Intel Xeon).", "Our DFT code, r²SCAN single point (7 atoms, 72 k-points): 5 s on 4 vCPUs (AMD EPYC).", "Our DFT code, HSE06 single point with band energies (7 atoms, 128 k-points, bands at 1 k-point): 24 s on 16 vCPUs (AMD EPYC).", "Our DFT code, r²SCAN single point with band energies (7 atoms, 216 k-points, bands at 4 k-points): 5 s on 4 vCPUs (AMD EPYC).", "Our DFT code, r²SCAN DFPT Γ-point phonons, permittivity and Born charges with their ground state (7 atoms, 196 k-points, further k-points of its own for the field's response): 16 s on 16 vCPUs (AMD EPYC).", "Our DFT code, r²SCAN DFPT Γ-point phonons with their ground state (7 atoms, 768 k-points): 27 s on 16 vCPUs (AMD EPYC).", "pydefect, finite-size charge corrections, 13 runs: 2 to 3 s each on 4 vCPUs (AMD EPYC), summing to 27 s.", "Its runs, timed or not, include those on the perfect crystal, and the semilocal search for the defect's structures."]}}